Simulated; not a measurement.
{"step": "Si–H → bare Si + H in a nearby bond, in a cell of charge −1", "site": "a dangling bond on Si, backed by two Ge and one Si", "place": "0.6 Å into the Si₀.₇₅Ge₀.₂₅ from interface 4, the lower (001) face of Si₀.₇₅Ge₀.₂₅ under SiO₂", "stack": "HfO₂/SiO₂ on Si₀.₇₅Ge₀.₂₅(001)", "series": ["H that leaves one passivated site, to end in a nearby bond (at H116, a dangling bond on Si, backed by two Ge and one Si) in a stack of HfO₂/SiO₂ on Si₀.₇₅Ge₀.₂₅(001), by the charge", "the step X–H → bare X + H in a nearby bond, in a cell of charge −1 (X is the site's own atom), at the dangling bonds in a stack of HfO₂/SiO₂ on Si₀.₇₅Ge₀.₂₅(001)"], "model": "The clean cell has 289 atoms and is 10.9 × 10.9 Å in the plane. It repeats 16 Å of Si₀.₇₅Ge₀.₂₅, 6 Å of amorphous SiO₂, 10 Å of amorphous HfO₂ and 6 Å of amorphous SiO₂, with no vacuum. The cell is a periodic stack of 16 Å of Si₀.₇₅Ge₀.₂₅(001), at Si's r²SCAN lattice in the plane, and 10 Å of amorphous HfO₂, of about 9.5 g/cm³, with 6 Å of amorphous SiO₂ between them on each side. The alloy is ordered, and its outermost plane on each face is all Si. The channel's two faces have 24 Si–O and 4 Si–H bonds, and 2 Si–Si between their own atoms. The film has just enough oxygen to close every shell. The learned potentials NEP89 and PET-MAD melted the film and cooled it over about 160 ps, with restraints that kept the faces' chosen bonds, the layers and a small dipole, and kept it from crystallising. It was chosen from several such quenches for a clean gap and a weak field in the channel, in r²SCAN, as HfO₂/SiO₂ on Si(001), whose elements were then changed. r²SCAN made and undid 12 defects in it, to let it settle, and relaxed its atoms and its period. A real interface has many local structures, and this is only one model.", "method": "Plane-wave PAW DFT in our DFT code, with waves that fade out about a cutoff of 510 eV and end at 561, the one k-point (¼, ¼, ¼) and 0.01 eV of Gaussian smearing. A model of springs sketched routes for this step, with its possible partners and the sides from which they meet. A learned potential followed those, and proposed 4 routes. The meta-GGA r²SCAN took a single point at each one's top, and relaxed the ends of each, with all atoms free in a fixed lattice. It ran a climbing-image nudged elastic band of five inner images on 2 of them, and the one with about the lowest top is given, with a preference for the named bonds and for low ends. The screened hybrid HSE06 then relaxed that route's ends and band again. The values in the double range-separated hybrid HISS are single points on HSE06's structures. A charge's periodic images are removed by this study's own solution of Komsa and Pasquarello's model for layered dielectrics. A band edge is the bulk's in the same functional, lined up by the potential in its layer. Every functional's start, top and end were solved with a search for lower electronic states. This is one step at one site of one model, and another mechanism can be lower. The energies have no vibrations, tunnelling or temperature.", "known_errors": "Against 10 measured activation energies of H₂'s reaction with dangling bonds and of the H's loss, with zero-point terms, HSE06 was 0.35 eV off on average (16% of their size). That missed our marks, but beat predicting no change between like cases. The others' mean misses were: HISS 0.36 eV (17%), r²SCAN 0.39 eV (18%). At the Si and Ge of a channel, its barriers counted from H₂ in the gas were on average 0.33 eV too low (21%), and its energies to free an H atom 0.48 eV too high (18%). Some of the measured barriers count from H₂ dissolved in the oxide, which could move that first error by 0.1 eV (6%) either way. Those are all in Si, SiGe, SiC or SiO₂, and no other material's, passivant's or step's energy was checked. This stack's HSE06 barrier for holes from amorphous HfO₂ into amorphous SiO₂, as a mean over its interfaces, is 0.54 eV (53%) under the median of 2 laboratories' measurements. In 162 cases drawn at random, a wider search from another seed found a top over 0.1 eV lower in r²SCAN for 11, by up to 1.05 eV (65% of its barrier). In 124 cases, VASP's r²SCAN barrier on the same structures differed by 0.01 eV on average (0.9%).", "notes": ["In HSE06 and r²SCAN H290 ends on Si24 alone, and not midway in a bond.", "In HSE06, HISS and r²SCAN the start has an electron in the stack's own bands, or on atoms further from the site. Its energy then may depend on this thin cell, so no barrier or reaction energy uses it."], "conventions": "The reaction energy is the end's less the start's. Each is this route's own local minimum, with the reactants or the products side by side, and their lowest form can lie well under it. Atoms keep their numbers in the clean stack, but for added ones and the site's own H, which follow those, and z runs across the layers. Each near atom is given in one periodic image, so a bond may cross the cell's edge. An IAO charge is an atom's charge in our DFT code's intrinsic atomic orbitals. This thin cell's gap is wider than the bulk's, so it can hold a carrier on atoms that it would leave in a thick layer.", "bonds_in_HSE06": {"broken": ["Si6–H290", "Si24–Ge32"], "formed": ["Si24–H290"]}, "reverse_barrier_eV": {"HSE06": 0.49, "HISS": 0.61, "r²SCAN": 0.45}, "eV over the neutral passivated site alone and an electron at the conduction edge of Si₀.₇₅Ge₀.₂₅": {"top": {"HSE06": 2.6, "HISS": 2.88, "r²SCAN": 2.61}, "end": {"HSE06": 2.11, "HISS": 2.27, "r²SCAN": 2.16}}, "paths": {"HSE06": {"distance_along_it_angstrom": [0.0, 1.0, 2.14, 3.16, 3.88, 4.67, 5.32], "uncorrected_energy_eV": [0.0, 0.41, 1.83, 2.13, 1.98, 1.83, 1.67], "lengths_angstrom": {"Si6–H290": [1.48, 1.5, 1.77, 2.59, 2.93, 3.07, 3.07], "Ge16–H290": [3.21, 2.93, 1.99, 1.73, 2.28, 2.8, 2.8], "Si24–Ge32": [2.4, 2.39, 2.4, 2.4, 2.54, 3.02, 2.79], "Si24–H290": [4.72, 4.01, 2.99, 2.14, 1.63, 1.54, 1.57]}}, "r²SCAN": {"distance_along_it_angstrom": [0.0, 0.73, 1.57, 2.46, 3.24, 4.17, 4.97], "uncorrected_energy_eV": [0.0, 0.19, 1.02, 2.02, 2.11, 1.92, 1.69], "lengths_angstrom": {"Si6–H290": [1.48, 1.49, 1.54, 2.11, 2.64, 3.04, 3.08], "Ge16–H290": [3.21, 3.01, 2.56, 1.78, 1.74, 2.52, 2.78], "Si24–Ge32": [2.4, 2.39, 2.4, 2.39, 2.41, 2.63, 2.77], "Si24–H290": [4.71, 4.23, 3.48, 2.77, 2.09, 1.59, 1.57]}}}, "hydrogen's_vibrations_in_r²SCAN": {"moving_atoms_with_all_others_held": ["H290"], "harmonic_modes_per_cm": {"start": [587, 606, 2239], "top": ["137i", 414, 951], "end": [752, 794, 1669]}, "zero_point_energy_to_add_eV": {"barrier": {"H": -0.128, "D": -0.091}, "reverse_barrier": {"H": -0.115, "D": -0.081}, "reaction_energy": {"H": -0.013, "D": -0.01}}}, "rates": {"about": "Estimates as (kT/h) exp(−barrier/kT), with any zero-point term above, and with no entropy or tunnelling. They are for atoms that already lie as at that end, so the supply of a reactant isn't in them. A barrier under 0.15 eV has none, nor has a path with no top between its ends, or an end that is held or that lies over a dip. The isotope ratio is from the harmonic partition functions of the modes above. An error of 0.1 eV is a factor of 18 at 125 °C, and of 6 at 400 °C.", "reverse at 125 °C": {"log10_per_second": {"HSE06": 8.2, "HISS": 6.7, "r²SCAN": 8.7}, "spread_in_decades": 2.0, "rate_over_that_with_D_for_every_moving_H": 2.5}, "reverse at 400 °C": {"log10_per_second": {"HSE06": 10.3, "HISS": 9.4, "r²SCAN": 10.6}, "spread_in_decades": 1.2, "rate_over_that_with_D_for_every_moving_H": 1.8}}, "electrons_in_HSE06": {"gap of Si₀.₇₅Ge₀.₂₅, eV": 0.91, "start": {"iao_charges": {"H290": -0.09, "Si6": 0.1, "Ge16": -0.2, "Si24": 0.05}, "hirshfeld_spins": {"Si50": 0.02, "Si33": 0.02, "Si39": 0.02, "Si41": 0.02}}, "top": {"iao_charges": {"H290": -0.07, "Si6": -0.25, "Ge16": -0.11, "Si24": 0.06}, "hirshfeld_spins": {"H290": 0.17, "Si24": 0.13, "Si6": 0.1, "Ge16": 0.08}, "localised orbitals over the valence edge of Si₀.₇₅Ge₀.₂₅": [{"eV": 0.01, "spin": "down", "filling": 1.0, "largest_shares": {"Si6": 0.36, "Si5": 0.07}}, {"eV": 0.55, "spin": "up", "filling": 1.0, "largest_shares": {"H290": 0.16, "Si6": 0.11, "Si24": 0.11, "Ge16": 0.08}}, {"eV": 1.34, "spin": "down", "filling": 0.0, "largest_shares": {"H290": 0.1, "Si24": 0.07, "Si6": 0.06, "Si21": 0.04}}]}, "end": {"iao_charges": {"H290": -0.19, "Si6": -0.03, "Ge16": -0.17, "Si24": 0.12}, "hirshfeld_spins": {"Si6": 0.54}, "localised orbitals over the valence edge of Si₀.₇₅Ge₀.₂₅": [{"eV": -0.41, "spin": "up", "filling": 1.0, "largest_shares": {"Si6": 0.24, "Ge9": 0.04, "Si22": 0.04, "Si21": 0.04}}, {"eV": 1.13, "spin": "down", "filling": 0.0, "largest_shares": {"Si6": 0.38, "Si5": 0.07}}]}}, "ends_in_HSE06": {"start": [{"atom": "H290", "bonds_angstrom": {"Si6": 1.476}}, {"atom": "Si6", "bonds_angstrom": {"H290": 1.476, "Ge16": 2.358, "Ge9": 2.361, "Si5": 2.401}, "bond_angles_degrees": [105.0, 105.9, 109.2, 109.3, 111.4, 115.3]}, {"atom": "Ge16", "bonds_angstrom": {"Si7": 2.348, "Si6": 2.358, "Si21": 2.361, "Si24": 2.395}, "bond_angles_degrees": [95.2, 100.7, 113.0, 113.2, 115.8, 119.8]}, {"atom": "Si24", "bonds_angstrom": {"Si27": 2.327, "Si11": 2.387, "Ge16": 2.395, "Ge32": 2.399}, "bond_angles_degrees": [104.8, 105.7, 110.3, 110.7, 111.7, 113.1]}], "end": [{"atom": "H290", "bonds_angstrom": {"Si24": 1.568}}, {"atom": "Si6", "bonds_angstrom": {"Ge16": 2.363, "Si5": 2.373, "Ge9": 2.381}, "bond_angles_degrees": [103.6, 106.9, 109.4]}, {"atom": "Ge16", "bonds_angstrom": {"Si7": 2.34, "Si21": 2.361, "Si6": 2.363, "Si24": 2.368}, "bond_angles_degrees": [95.1, 103.8, 105.7, 116.8, 117.0, 118.3]}, {"atom": "Si24", "bonds_angstrom": {"H290": 1.568, "Si27": 2.33, "Si11": 2.345, "Ge16": 2.368}, "bond_angles_degrees": [85.5, 88.3, 90.6, 116.0, 121.2, 122.5]}]}, "near_atoms_in_HSE06_angstrom": {"start": {"H290": [-0.53, -1.59, -2.1], "Ge16": [-1.84, -0.18, 0.47], "Si24": [-0.33, 1.22, 1.69], "Si6": [-1.01, -2.01, -0.77], "Si11": [1.0, 2.57, 0.23], "Ge9": [0.82, -2.82, 0.49], "Ge17": [2.31, -1.36, 1.72], "Si27": [0.95, -0.06, 3.16], "Si3": [2.75, 1.5, -0.98], "Si7": [-2.93, 1.42, -0.86], "O108": [-1.82, 2.56, -1.16], "O113": [2.53, 0.69, -2.38], "Si12": [3.82, -0.06, 0.36], "Si21": [-3.23, -1.48, 1.87], "O117": [-3.33, 0.8, -2.33], "O213": [-1.57, -0.29, -4.03], "Ge32": [-1.73, 2.58, 3.07], "Si5": [-2.64, -3.77, -0.77], "Si22": [-0.37, -4.29, 1.9], "Si257": [-2.71, 0.87, -3.82], "O276": [0.31, -2.31, -4.23], "O111": [1.56, -3.94, -2.4], "Si131": [-1.22, -1.76, -4.56], "Si243": [1.65, -3.24, -3.85], "O161": [-2.41, -2.7, -4.04], "O115": [-3.08, -4.41, -2.22]}, "top, those over 0.1 Å from the start": {"H290": [0.0, 0.0, 0.0], "Ge16": [-1.68, -0.28, 0.28], "Si6": [-0.97, -2.07, -1.22], "Ge9": [0.71, -2.82, 0.34], "Ge17": [2.22, -1.38, 1.62], "Si21": [-3.15, -1.47, 1.79]}, "end, those over 0.1 Å from the start": {"H290": [0.92, -0.03, 0.29], "Ge16": [-1.87, -0.22, 0.36], "Si24": [0.05, 0.87, 1.23], "Si6": [-1.06, -2.08, -0.84], "Si11": [1.07, 2.68, 0.15], "O117": [-3.4, 0.88, -2.34], "O213": [-1.6, -0.3, -3.93], "Ge32": [-1.56, 2.39, 2.93], "O276": [0.29, -2.3, -4.12]}}, "other_routes_in_r²SCAN": ["Its top lies 0.08 eV over the given one's."], "run_times": ["r²SCAN relaxation in our DFT code (289 atoms): 197 s on 16 vCPUs (AMD EPYC).", "r²SCAN single point with a search for lower states in our DFT code (289 atoms): 242 s on 32 vCPUs (AMD EPYC).", "sketches of the reaction's routes from a model of springs: 3 s on 2 vCPUs (AMD EPYC).", "searches for saddles and their ends with a learned potential, and not DFT (289 atoms): 33 s on one shared H100.", "r²SCAN single point in our DFT code, 4 runs (289 atoms): 117 to 327 s each on 32 vCPUs (AMD EPYC, AMD EPYC 9755).", "r²SCAN relaxation of a reaction's end in our DFT code, 4 runs (289 atoms): 220 to 1,108 s each on 32 vCPUs (AMD EPYC, Intel Xeon).", "r²SCAN relaxation of a reaction's end in our DFT code, 4 runs (289 atoms): 22 to 33 s each on one H100.", "r²SCAN elastic band in our DFT code, 2 runs (289 atoms): 3,661 to 6,708 s each on 32 vCPUs (AMD EPYC, AMD EPYC 9755).", "r²SCAN single point with a search for lower states in our DFT code, 3 runs (289 atoms): 25 to 37 s each on one H100.", "HSE06 relaxation in our DFT code (289 atoms): 642 s on 32 vCPUs (AMD EPYC).", "HSE06 single point with a search for lower states in our DFT code (289 atoms): 87 s on one H200.", "HSE06 relaxation of a reaction's end in our DFT code, 2 runs (289 atoms): 47 to 78 s each on one H100.", "HSE06 elastic band in our DFT code (289 atoms): 674 s on one H100.", "HSE06 single point with a search for lower states in our DFT code, 3 runs (289 atoms): 72 to 105 s each on one H100.", "HISS single point with a search for lower states in our DFT code, 4 runs (289 atoms): 99 to 133 s each on one H100.", "r²SCAN displacements of hydrogen in our DFT code, 3 runs (289 atoms): 571 to 762 s each on 32 vCPUs (AMD EPYC, Intel Xeon)."]}